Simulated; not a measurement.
{"formula": "Ba2Sn", "space_group": "Pnma", "property": "point defect", "of": {"defect": "Sr on Ba's site", "site": ["Ba", "4c", 0.1533, 0.25, 0.5795]}, "method": {"name": "r²SCAN supercell at one k-point, searched from several starting structures in PBEsol, corrected for its size, and set against HSE06's band edges", "program": "VASP 6.6.1, with our DFT code for the band edges and the permittivity, and pydefect 0.10.1 for the correction"}, "notes": ["An electron that might trap itself beside it wasn't sought. Only the nearest neighbours are listed, so longer bonds may be left out."], "caution": "Some of these results are doubtful; see the notes after them.", "structure": {"cell": {"a": 8.816, "b": 5.672, "c": 10.656}, "sites": [["Ba", "4c", 0.0202, 0.25, 0.178], ["Ba", "4c", 0.1533, 0.25, 0.5795], ["Sn", "4c", 0.2491, 0.25, 0.8975]], "relaxed_in": "r²SCAN", "starting_structure": "a calculated one from the Materials Project"}, "values": {"host_band_gap_eV": 0.36, "stable_charges": [0], "transition_levels": [], "formation_energy_with_fermi_level_at_valence_band_top_eV": {"0": -0.02}, "formation_energy_with_fermi_level_in_mid_gap_eV": -0.02, "growth_for_these_energies": {"favours_the_defect": "most", "chemical_potentials_from_elements_at_0_K_eV": {"Sr": -0.07, "Ba": 0.0}, "in_equilibrium_with": ["solid BaSrSn (structure by analogy)"]}}, "ground_state": {"method": "r²SCAN", "program": "our DFT code", "energy_above_hull_meV_per_atom": 0, "magnetic_order": "none"}, "notes_on_the_results": {"notes": ["Charges from +2 to −2 were calculated, in a supercell of 48 atoms whose images lie 13.8 Å apart. There, at one mean-value k-point, away from Γ, VASP relaxed 16 defect structures with PBEsol, and then, with r²SCAN, the best at each charge that the defect held. A relaxation stops, often at its first step in the second functional, once it is predicted to gain under 4 meV more in the first or 8 meV in the second, and that gain is counted. One that runs out of steps may have up to 50 meV left. The size correction (after Kumagai and Oba) uses a static permittivity of 23 to 30 by axis, from our DFT code's perturbation theory with r²SCAN. That functional gives this crystal a direct gap of only 0.25 eV, so the permittivity is a rough one, from a coarse k-mesh that avoids the points of high symmetry. Of two sites it is on the one that is lowest at a charge of 0, by 0.16 eV in PBEsol. Its other charges were started only there, and on another site its levels may differ.", "Aligned by the mean electrostatic potential, HSE06's valence-band top lies 0.15 eV below r²SCAN's, and its conduction-band bottom 0.01 eV below r²SCAN's, whose gap is 0.22 eV with the supercell's settings. These values leave out spin–orbit coupling, which hardly changes the ground state's gap. Unless it is said below, a deep level stays put while those edges move, so its depth changes by that edge's shift.", "The defect is neutral at every Fermi level, with no level in the gap.", "At a charge of 0, it has 4 Sn at 3.44 to 3.48 Å and 5 Ba at 4.10 to 4.23 Å, where Ba had 4 Sn at 3.49 to 3.57 Å and 5 Ba at 4.13 to 4.24 Å.", "When neutral it costs about nothing, so it mixes freely with the host.", "The remaining notes are on the crystal's structure and ground state.", "In r²SCAN, a gap as narrow as this crystal's is often half the real one, or less."], "on_the_method": {"known_error": "This sort of defect wasn't checked systematically, but donors' levels deeper than 0.1 eV were 0.4 eV from measured ones on average, and anion vacancies' 0.6 eV; formation energies were 0.5 eV off for Schottky and Frenkel pairs, nearly all in halides, and a like calculation of neutral oxygen vacancies was 0.8 eV off."}}, "run_times": {"this_property": ["Our DFT code, r²SCAN single point, 2 runs (12 atoms): 11 s (24 k-points) and 22 s (90 k-points) on 4 vCPUs (AMD EPYC).", "Our DFT code, HSE06 single point with band energies, 2 runs (12 atoms, 45 k-points): 2.4 min (bands at 3 k-points) and 3.1 min (bands at 7 k-points) on 32 vCPUs (AMD EPYC).", "Our DFT code, r²SCAN single point with band energies (12 atoms, 54 k-points, bands at 4 k-points): 16 s on 4 vCPUs (AMD EPYC).", "Our DFT code, r²SCAN DFPT permittivity and Born charges with their ground state (12 atoms, 16 k-points): 3.3 min on 16 vCPUs (AMD EPYC).", "Our DFT code, r²SCAN DFPT Γ-point phonons with their ground state (12 atoms, 16 k-points): 5.2 min on 16 vCPUs (AMD EPYC).", "pydefect, finite-size charge corrections, 12 runs: 2 s each on 4 vCPUs (Intel Xeon), summing to 24 s.", "Its runs, timed or not, include those on the perfect crystal, and any on an element, but not those behind its hull of competing phases."]}}